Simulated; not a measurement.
{"material": "amorphous SiO₂/largely crystalline HfO₂ with an oxide layer of 75% La and 25% Mg", "family": "dipole layers between amorphous silica and largely crystalline hafnia", "design": {"dopant": "La", "codopant": "Mg", "share": 25}, "added_cations_1e14_per_cm2": {"La": 5.44, "Mg": 1.81}, "method": "Learned potentials made this structure. NEP89 quenched the two films, and PET-MAD relaxed them, and then, with every mass set to 25 u, melted the middle of the stack at 5000 K, held it at 3200 K for 4.5 ps, cooled it to 1400 K in 9 ps and then to 100 K, and relaxed it. r²SCAN at 500 eV (PAW, Γ point, dipole correction) then relaxed it for up to 12 steps, towards 0.12 eV/Å. Atoms tagged 0 stayed where the potentials put them, and those tagged 2 moved as one body. The undoped stacks' and crystalline oxides' values were calculated beforehand in the DFT code, with the same PAW files. A threshold shift is the vacuum step of a blank, which is the same stack with a layer of HfO₂, less this stack's.", "check_against_measurements": "This method missed its check: for six elements, differences between mean shifts were 0.32 V off, where 0.25 was allowed and predicting no change gives 0.44. That supports a large change's direction, and not its size. The other quantities are unchecked.", "limits": "There is no silicon channel, gate metal or fixed charge, and the layer was put at the interface by hand. The potentials have no explicit long-range electrostatics. PET-MAD's energies favour large dipoles more than r²SCAN's do, so it probably exaggerates differences between layers. The slab's free faces can set its gap. The melt's height is fixed by an assumed volume for each oxide, which the added thickness mostly repeats.", "note": "This is one small glass. Its step scatters from glass to glass by 0.6 to 1.2 V, depending on the layer, so only the mean of many is a prediction. A state's shares are as the DFT code divides it among the atoms, and another division would give other shares.", "zero_of_the_shifts": "The blank only adds HfO₂ to HfO₂, which should shift nothing, yet its vacuum step lies 0.26 ± 0.05 V from that of the stack with no layer, for an unknown cause. So the zero of these shifts is unsure by about that much, and those from the blank were mostly more negative than the measured ones.", "threshold_shift_of_all_cells_V": {"mean": -0.544, "standard_error": 0.069, "cells": 126, "mean_from_the_stack_with_no_layer": -0.279}, "r2SCAN": {"vacuum_step_hafnia_less_silica_eV": -2.161, "slab_gap_eV": 3.41, "highest_filled_state_shares": {"Si": 0.02, "O": 0.94, "Hf": 0.0, "La": 0.04, "Mg": 0.0}, "lowest_empty_state_shares": {"Si": 0.0, "O": 0.39, "Hf": 0.61, "La": 0.0, "Mg": 0.0}, "threshold_shift_V": 0.378, "largest_force_left_eV_per_angstrom": 0.104, "dopants": {"La": {"effective_coordination_number": 4.97, "oxygen_bond_angstrom": 2.394, "share_of_its_oxygens_on_Si": 0.63, "share_of_its_oxygens_on_Hf": 0.44}, "Mg": {"effective_coordination_number": 4.44, "oxygen_bond_angstrom": 1.986, "share_of_its_oxygens_on_Si": 0.22, "share_of_its_oxygens_on_Hf": 0.89}}, "Si_O_Si_bridges": 39, "oxygens_on_one_Si": 18, "O_O_bonds": 0}, "structure_from_the_learned_potentials": {"cell_angstrom": [10.5, 10.5, 29.0], "elements": "Si Si Si O O Si O Si O O O O O Si O Si O Si O O O Si O O Si O O O O O Si Si Si O Si Si O Si O O O O Si O Si O O O O O Si Si O O O Si Si O O O Si O O Si O O O O O O O O O O Hf O Hf Hf Hf O O Hf O O O O O O Hf Hf O Hf Hf O O Hf Hf O O Hf Hf Hf O O O Hf O Hf O Hf Hf O O O O O Hf O O Hf O O O O O O O O O O Hf O O O O O Hf O O Hf O O O Hf O La La La O La Mg O O Mg O O O La O La O O O", "tags": "0111111110000101010111011111001000110011111001111100000000010000100101112111222211211221122121221212212121112212111211221111212112112221212222211111111111111111111", "positions_angstrom": [[6.223, 4.49, 6.421], [6.515, 4.131, 9.608], [8.648, 2.53, 10.905], [3.044, 3.822, 15.443], [0.177, 6.348, 11.577], [1.424, 5.803, 10.619], [0.845, 5.019, 9.321], [0.196, 7.782, 12.42], [9.855, 2.398, 14.757], [4.187, 0.811, 5.771], [7.568, 8.087, 5.872], [6.368, 3.982, 7.949], [7.666, 4.291, 5.673], [10.192, 3.397, 13.454], [9.73, 7.758, 7.354], [2.341, 2.863, 16.586], [4.166, 2.169, 7.965], [6.504, 1.326, 15.299], [9.373, 4.705, 7.608], [9.466, 10.33, 13.843], [3.157, 0.993, 12.595], [3.744, 0.03, 11.484], [4.89, 8.663, 6.226], [2.135, 7.193, 10.129], [6.184, 8.868, 11.853], [6.543, 9.315, 10.373], [9.208, 7.812, 13.003], [8.685, 1.03, 11.58], [3.679, 10.112, 8.064], [10.27, 10.38, 7.081], [8.206, 0.423, 13.027], [9.988, 9.17, 8.095], [6.169, 7.696, 6.681], [6.127, 0.39, 8.246], [6.926, 9.431, 8.826], [4.709, 3.979, 15.191], [9.416, 6.224, 5.324], [9.2, 7.764, 5.819], [9.743, 2.999, 9.809], [2.378, 4.945, 11.512], [4.697, 9.427, 12.178], [0.414, 8.899, 11.261], [1.584, 8.704, 10.148], [8.571, 9.499, 8.772], [10.389, 3.931, 8.62], [7.262, 1.486, 13.852], [5.061, 4.158, 10.278], [8.968, 3.431, 12.269], [7.502, 5.267, 10.219], [1.131, 8.121, 13.702], [9.216, 4.729, 5.978], [3.746, 9.859, 6.444], [6.428, 7.874, 8.305], [5.076, 3.48, 5.816], [2.205, 9.547, 5.904], [0.645, 10.102, 5.748], [0.906, 2.618, 6.078], [0.977, 9.071, 8.715], [0.717, 1.18, 5.276], [7.203, 2.713, 10.227], [3.995, 2.358, 6.345], [5.842, 6.102, 6.383], [2.51, 2.918, 5.953], [4.596, 0.791, 8.727], [4.474, 0.979, 10.338], [0.59, 2.769, 7.698], [10.373, 3.712, 5.402], [2.688, 9.748, 10.585], [10.183, 8.895, 5.053], [6.264, 7.377, 12.403], [5.675, 10.463, 15.468], [7.982, 6.799, 14.929], [9.699, 4.638, 22.125], [6.187, 0.575, 18.235], [7.834, 4.912, 18.505], [9.51, 8.817, 18.555], [0.95, 0.503, 22.418], [6.198, 8.412, 23.515], [2.694, 3.165, 23.517], [6.198, 9.885, 22.126], [2.403, 0.433, 18.366], [9.834, 1.869, 19.897], [6.198, 1.913, 21.932], [0.425, 9.66, 16.094], [4.319, 8.423, 19.472], [4.446, 1.868, 23.89], [0.948, 1.873, 23.89], [4.43, 1.132, 20.26], [6.258, 1.784, 19.755], [9.698, 3.167, 23.517], [2.7, 9.888, 22.132], [9.844, 7.232, 19.813], [6.195, 3.164, 23.517], [0.046, 6.977, 15.988], [0.948, 7.121, 23.891], [9.701, 8.416, 23.519], [9.573, 8.432, 15.034], [2.699, 1.916, 21.932], [7.064, 8.748, 19.03], [4.448, 0.501, 22.417], [4.446, 5.75, 22.411], [7.998, 10.079, 17.87], [6.201, 7.162, 21.928], [6.012, 3.628, 19.017], [7.944, 1.869, 23.888], [0.828, 9.66, 18.08], [8.347, 4.229, 16.625], [2.529, 1.806, 19.757], [7.949, 7.118, 23.884], [0.948, 5.755, 22.414], [6.007, 7.396, 19.843], [0.944, 4.315, 23.944], [6.185, 6.14, 18.267], [10.03, 4.894, 13.986], [7.752, 1.366, 16.396], [4.447, 4.31, 23.938], [9.377, 2.534, 16.656], [0.962, 5.968, 20.274], [9.704, 1.918, 21.934], [2.699, 8.414, 23.517], [9.664, 5.794, 18.384], [8.615, 3.124, 18.954], [4.128, 8.137, 15.816], [8.011, 0.807, 20.264], [7.946, 4.311, 23.94], [7.935, 6.136, 20.268], [9.701, 9.888, 22.13], [9.803, 0.911, 18.025], [0.95, 3.106, 19.717], [6.197, 4.635, 22.125], [2.634, 7.283, 19.611], [2.262, 8.282, 17.72], [4.45, 7.116, 23.884], [2.697, 7.165, 21.93], [9.709, 7.167, 21.931], [3.25, 3.041, 18.029], [7.947, 5.75, 22.413], [1.025, 8.454, 19.892], [2.695, 4.638, 22.129], [7.948, 0.5, 22.417], [4.45, 9.558, 23.942], [7.947, 9.56, 23.943], [0.95, 9.564, 23.947], [4.511, 4.855, 18.306], [1.019, 2.699, 12.911], [1.258, 0.608, 14.058], [3.826, 3.388, 11.918], [4.232, 9.878, 17.363], [2.324, 1.398, 15.961], [8.058, 5.804, 12.356], [0.911, 4.742, 18.644], [8.012, 9.124, 16.164], [0.908, 0.622, 20.33], [9.29, 5.58, 15.618], [0.837, 3.456, 16.967], [2.652, 5.747, 18.148], [5.489, 2.583, 15.545], [6.156, 8.081, 14.841], [7.168, 9.68, 12.864], [2.281, 6.864, 15.754], [4.989, 4.456, 13.706], [4.373, 5.873, 20.193], [4.978, 5.067, 16.364]]}, "structure_after_r2SCAN": {"cell_angstrom": [10.5, 10.5, 29.0], "elements": "Si Si Si O O Si O Si O O O O O Si O Si O Si O O O Si O O Si O O O O O Si Si Si O Si Si O Si O O O O Si O Si O O O O O Si Si O O O Si Si O O O Si O O Si O O O O O O O O O O Hf O Hf Hf Hf O O Hf O O O O O O Hf Hf O Hf Hf O O Hf Hf O O Hf Hf Hf O O O Hf O Hf O Hf Hf O O O O O Hf O O Hf O O O O O O O O O O Hf O O O O O Hf O O Hf O O O Hf O La La La O La Mg O O Mg O O O La O La O O O", "tags": "0111111110000101010111011111001000110011111001111100000000010000100101112111222211211221122121221212212121112212111211221111212112112221212222211111111111111111111", "positions_angstrom": [[6.223, 4.49, 6.421], [6.437, 4.179, 9.588], [8.557, 2.592, 10.878], [2.734, 3.921, 15.436], [0.051, 6.431, 11.506], [1.342, 5.839, 10.642], [0.849, 5.0, 9.343], [0.105, 7.85, 12.368], [9.569, 2.493, 14.703], [4.187, 0.811, 5.771], [7.568, 8.087, 5.872], [6.368, 3.982, 7.949], [7.666, 4.291, 5.673], [10.021, 3.478, 13.442], [9.73, 7.758, 7.354], [2.034, 2.911, 16.533], [4.166, 2.169, 7.965], [6.19, 1.348, 15.183], [9.373, 4.705, 7.608], [9.285, 10.434, 13.827], [3.009, 1.037, 12.52], [3.691, 0.078, 11.46], [4.89, 8.663, 6.226], [2.098, 7.199, 10.152], [6.098, 8.895, 11.816], [6.5, 9.339, 10.353], [9.103, 7.926, 12.898], [8.556, 1.098, 11.569], [3.679, 10.112, 8.064], [10.27, 10.38, 7.081], [8.025, 0.488, 12.988], [9.988, 9.17, 8.095], [6.169, 7.696, 6.681], [6.127, 0.39, 8.246], [6.922, 9.436, 8.812], [4.398, 4.002, 15.133], [9.416, 6.224, 5.324], [9.2, 7.764, 5.819], [9.686, 3.018, 9.798], [2.224, 5.019, 11.636], [4.647, 9.511, 12.201], [0.414, 8.986, 11.253], [1.578, 8.719, 10.144], [8.571, 9.499, 8.772], [10.389, 3.931, 8.62], [6.979, 1.513, 13.748], [4.965, 4.231, 10.216], [8.84, 3.518, 12.229], [7.423, 5.321, 10.175], [1.019, 8.149, 13.669], [9.216, 4.729, 5.978], [3.746, 9.859, 6.444], [6.428, 7.874, 8.305], [5.076, 3.48, 5.816], [2.205, 9.547, 5.904], [0.645, 10.102, 5.748], [0.906, 2.618, 6.078], [0.977, 9.071, 8.715], [0.717, 1.18, 5.276], [7.109, 2.772, 10.217], [3.995, 2.358, 6.345], [5.842, 6.102, 6.383], [2.51, 2.918, 5.953], [4.596, 0.791, 8.727], [4.46, 1.016, 10.334], [0.59, 2.769, 7.698], [10.373, 3.712, 5.402], [2.722, 9.732, 10.528], [10.183, 8.895, 5.053], [6.105, 7.395, 12.341], [5.39, 10.468, 15.38], [7.789, 6.897, 14.793], [9.295, 4.736, 22.031], [5.813, 0.714, 18.101], [7.462, 4.988, 18.364], [9.094, 8.916, 18.515], [0.546, 0.601, 22.324], [5.795, 8.51, 23.421], [2.291, 3.263, 23.423], [5.795, 9.983, 22.032], [2.008, 0.484, 18.287], [9.448, 1.934, 19.792], [5.794, 2.011, 21.838], [0.142, 9.745, 16.024], [3.917, 8.493, 19.444], [4.043, 1.966, 23.796], [0.545, 1.971, 23.796], [4.035, 1.184, 20.176], [5.851, 1.848, 19.654], [9.294, 3.265, 23.423], [2.296, 9.986, 22.037], [9.456, 7.3, 19.714], [5.792, 3.262, 23.423], [-0.22, 7.09, 15.95], [0.545, 7.219, 23.797], [9.298, 8.514, 23.425], [9.303, 8.52, 14.942], [2.295, 2.014, 21.838], [6.561, 8.838, 18.785], [4.044, 0.6, 22.323], [4.042, 5.848, 22.316], [7.623, 10.168, 17.732], [5.798, 7.26, 21.834], [5.675, 3.712, 18.968], [7.54, 1.967, 23.794], [0.459, 9.704, 17.996], [8.011, 4.326, 16.5], [2.136, 1.856, 19.665], [7.546, 7.217, 23.79], [0.544, 5.853, 22.32], [5.62, 7.483, 19.734], [0.541, 4.414, 23.85], [5.802, 6.222, 18.182], [9.903, 4.983, 13.972], [7.431, 1.43, 16.284], [4.043, 4.408, 23.844], [9.032, 2.618, 16.579], [0.565, 6.03, 20.186], [9.301, 2.016, 21.84], [2.295, 8.512, 23.423], [9.294, 5.882, 18.268], [8.3, 3.225, 18.809], [3.858, 8.125, 15.803], [7.606, 0.903, 20.177], [7.543, 4.409, 23.846], [7.551, 6.234, 20.161], [9.297, 9.986, 22.036], [9.435, 0.974, 17.936], [0.57, 3.164, 19.637], [5.794, 4.733, 22.031], [2.252, 7.343, 19.501], [1.914, 8.329, 17.651], [4.046, 7.215, 23.79], [2.293, 7.263, 21.836], [9.305, 7.265, 21.837], [2.921, 3.072, 17.99], [7.543, 5.848, 22.319], [0.639, 8.503, 19.799], [2.292, 4.736, 22.034], [7.544, 0.598, 22.323], [4.047, 9.656, 23.848], [7.543, 9.658, 23.849], [0.547, 9.662, 23.853], [4.16, 4.907, 18.236], [0.84, 2.748, 12.925], [1.078, 0.672, 13.981], [3.694, 3.428, 11.817], [3.88, 9.931, 17.281], [2.12, 1.452, 15.898], [7.96, 5.904, 12.279], [0.538, 4.801, 18.561], [7.731, 9.189, 16.051], [0.505, 0.689, 20.249], [9.049, 5.672, 15.565], [0.52, 3.474, 16.903], [2.295, 5.77, 18.062], [5.147, 2.578, 15.415], [5.868, 8.103, 14.758], [7.089, 9.667, 12.845], [1.992, 6.862, 15.637], [4.668, 4.515, 13.664], [3.999, 5.942, 20.112], [4.745, 5.038, 16.327]]}, "run_times": ["melt and quench of 2 cells with the learned potential PET-MAD, 64 runs (163 atoms): 2,056 to 5,463 s each on 4 vCPUs (AMD EPYC, Intel Xeon).", "r²SCAN relaxation, 126 runs (163 atoms): 130 to 1,142 s each on 16 vCPUs (AMD EPYC, Intel Xeon).", "HSE06 single point, 4 runs (163 atoms): 418 to 1,018 s each on 16 vCPUs (AMD EPYC, Intel Xeon)."]}